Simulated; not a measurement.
{"formula": "V2MoFe", "space_group": "Fm-3m", "property": "surface energy and work function", "of": {"face": "(1 1 1)", "terminations": ["Mo, with V at 0.86 Å beneath it as cut", "V, with Fe at 0.86 Å beneath it as cut"]}, "method": {"name": "r²SCAN on a slab", "program": "dft", "known_error": "In our r²SCAN tests on four faces of Fe and Ni, work functions were 0.25 to 1.0 eV too low, and Fe's mean surface energy matched measurement; other magnets' are untested."}, "notes": ["The slab was started in the crystal's magnetic order, and no other was tried at the face.", "The surface stress is rough: in our test on one face of a metal, it went from 0.8 to 1.9 N/m with the mesh and the thickness.", "The moments are sizes, for each element's outermost atoms, however deep those lie. Each is within a sphere whose radius is about 0.4 of its atom's shortest bond, so a change in that bond at the face changes the value by that alone.", "The cut breaks 25.7 V–Mo (2.60 Å), 19.3 Mo–Fe (3.00 Å), 19.3 V–V (3.00 Å) and 12.8 V–Fe (2.60 Å) bonds per nm², for the two new faces together.", "The slab's two sides differ, so its energy and stress are their means, and any pair of numbers is in the order of the terminations.", "The slab is bare and stoichiometric. A learned potential (PET-OMat) chose its cut and starting positions, from which r²SCAN relaxed it, with its middle held. A reconstruction may have been missed, and no other thickness was tried.", "The remaining notes are on the crystal's structure and ground state.", "r²SCAN puts the magnetic metals Cr, Fe and Co too low in energy beside many of their compounds, so one that has been made can seem unstable, most of all where that element is among its competing phases.", "r²SCAN can give a metal moments that are too large, or that the real one lacks, and can choose the wrong order."], "structure": {"cell": {"a": 5.996}, "sites": [["V", "8c", 0.25, 0.25, 0.25], ["Mo", "4a", 0, 0, 0], ["Fe", "4b", 0.5, 0.5, 0.5]], "relaxed_in": "r²SCAN", "starting_structure": "a calculated one from the Open Quantum Materials Database", "slab": {"atoms": 12, "thickness_A": 10.4, "surface_cell": {"a": 4.24, "b": 4.24, "gamma": 120.0}}}, "values": {"mean_surface_energy_J_per_m2": 3.02, "work_function_eV": [3.85, 3.74], "mean_tensile_surface_stress_averaged_over_directions_N_per_m": 1.7, "outer_atoms_move_out_from_slab_middle_A": [{"Mo": -0.16}, {"V": -0.1}], "moment_within_spheres_of_topmost_atoms_μB": [{"Mo": 0.81, "V": 1.11, "Fe": 2.7}, {"Mo": 0.65, "V": 2.05, "Fe": 2.57}], "their_moment_within_spheres_in_the_crystal_μB": [{"Mo": 0.51, "V": 1.04, "Fe": 2.47}, {"Mo": 0.51, "V": 1.04, "Fe": 2.47}]}, "ground_state": {"method": "r²SCAN", "program": "dft", "energy_above_hull_meV_per_atom": 32, "magnetic_order": "ferrimagnetic"}, "notes_on_the_results": {"notes": ["Another cut of this face gives 2.96 J/m², as the mean of its two sides.", "Another cut of this face gives 3.04 J/m²."]}, "run_times": {"this_property": ["The learned potential PET-OMat, first guess at the structure, which DFT may not use (4 atoms): 7 s on 4 vCPUs (AMD EPYC).", "The learned potential PET-OMat, screening and relaxations of candidate slabs, 3 runs (at most 96 atoms): from 31 s (1 face) to 63 s (7 faces) on 16 vCPUs (AMD EPYC), summing to 2.1 min.", "r²SCAN relaxation in a fixed cell, 5 runs (spin-polarised, cell with vacuum): from 38 s (16 atoms, 81 k-points, 4 steps) to 65 s (12 atoms, 81 k-points, 6 steps) on 16 vCPUs (Intel Xeon), summing to 4.1 min.", "r²SCAN single point, 6 runs (spin-polarised): from 40 s (12 atoms, 169 k-points, cell with vacuum) to 2.5 min (8 atoms, 1,976 k-points) on 16 vCPUs (Intel Xeon), summing to 7.6 min.", "r²SCAN single point, 3 runs (4 atoms, spin-polarised): from 2.1 min (3,211 k-points) to 4.8 min (4,030 k-points) on 4 vCPUs (Intel Xeon), summing to 9.3 min.", "Together these used 4.3 vCPU-hours.", "These runs were for 5 cuts of its faces together."]}}